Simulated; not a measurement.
{"formula": "Co4Ga3Ge", "space_group": "R3", "property": "magnetocrystalline anisotropy and orbital moments", "method": {"name": "r²SCAN with spin–orbit coupling, in the projected form, by second variation, summed by tetrahedra, without the spins' canting", "program": "dft", "known_error": "On 20 ferromagnetic metals in our tests, given their measured structures and orders, it had the measured easy direction for 16 and the anisotropy constant within a factor of two for 10, but another order can reverse its sign. r²SCAN has no unique form for spins that can tilt. On 60 random magnets with small cells, in the DFT code but with smearing, older PAW data and coarser k-meshes, the spin–orbit part in its multicollinear form, which we trust less, differed from the projected form's by a median of 21%, and had the other sign for 6."}, "notes": ["The anisotropy field is 2K/M, the magnetic hardness is √(K/μ₀M²), and the bound on the energy product is for a coercivity as large as that field.", "The anisotropy is for 0 K, and includes the dipolar energy. We haven't tested the orbital moments against measurements.", "An element's sites are numbered as they come in the structure.", "The remaining notes are on the crystal's structure and ground state.", "r²SCAN puts the magnetic metals Cr, Fe and Co too low in energy beside many of their compounds, so one that has been made can seem unstable, most of all where that element is among its competing phases.", "r²SCAN can give a metal moments that are too large, or that the real one lacks, and can choose the wrong order."], "values": {"anisotropy_constant_MJ_per_m3": 0.21, "anisotropy_energy_meV_per_magnetic_atom": 0.032, "easy_axis": "c", "direction_is_clear_of_the_k_point_error": true, "anisotropy_field_T": 1.4, "magnetic_hardness_parameter": 1.34, "bound_on_the_energy_product_kJ_per_m3": 29, "spin_magnetisation_T": 0.38, "orbital_moments_μB": {"spins along c": {"Co1": 0.067, "Co2": 0.046}, "spins along a": {"Co1": 0.046, "Co2": 0.043}}}, "structure": {"cell": {"a": 6.539, "c": 7.891}, "sites": [["Co", "3a", 0, 0, 0], ["Co", "9b", 0.0229, 0.263, 0.4865], ["Ga", "9b", 0.1082, 0.7076, 0.917], ["Ge", "3a", 0, 0, 0.705]], "relaxed_in": "r²SCAN", "starting_structure": "a calculated one from the Materials Project"}, "ground_state": {"method": "r²SCAN", "program": "dft", "energy_above_hull_meV_per_atom": 50, "magnetic_order": "ferromagnetic"}, "notes_on_the_results": {"notes": ["Spin–orbit coupling is added to the collinear state by second variation. In r²SCAN the spin moments within atomic spheres are Co1 0.99, Co2 0.92, Ga −0.04, Ge −0.03 μB.", "The easy axis is c. Spins at right angles to it, along a, cost 0.0316 meV per magnetic atom more, so K = 0.208 MJ/m³, to within about 0.028 from the k-points and how they are summed.", "In meV per magnetic atom, the energy along a less that along c is made of +0.0397 from spin–orbit coupling in second variation with smearing, −0.0082 from removing the smearing and +0.0002 from the dipolar fields between the atoms (without a sample's shape). Half the change in each element's spin–orbit energy is Co +0.0400, Ga +0.0030, Ge −0.0039. That splits what two elements cause together equally between them, and would add up to the first part if second order were exact.", "Orbital moments are means over a site's atoms, projected on orthogonalised (Löwdin) atomic orbitals, in second variation, and positive where parallel to the atom's spin.", "The dipolar part is summed over the spin density of the run without spin–orbit coupling. It leaves out each atom's field on itself, taking an atom to be all the points that lie nearest to it.", "In its projected form, r²SCAN sees the spin density only along the direction that is being tested, so a tilt of the spins away from that direction has no exchange field. Symmetry lets the spins cant when they lie along some of these directions. The projected form leaves out the energy of that canting, which can exceed the whole anisotropy, and reverse its sign.", "The finest k-mesh has 11,664 points. The directions' energies are summed on it by tetrahedra, which have no smearing but converge more slowly with the k-mesh. The density, the spin and orbital moments and the elements' shares have a Gaussian smearing of 0.1 eV. The PAW data and the cutoff, of 561 eV, are the defaults of the DFT code."]}, "run_times": {"this_property": ["r²SCAN single point (8 atoms, 432 k-points, spin-polarised): 27 s on 4 vCPUs (Intel Xeon).", "NumPy and SciPy, dipolar sum over the spin density: 2 s on 4 vCPUs (Intel Xeon).", "r²SCAN single point with force-theorem magnetic anisotropy, continued from the converged state, 2 runs (8 atoms, 432 k-points, spin-polarised): 5.8 min (3,456-point k-mesh for the non-self-consistent bands) and 14 min (11,664-point k-mesh for the non-self-consistent bands) on 4 vCPUs (Intel Xeon).", "Together these used 83 vCPU-minutes."]}}